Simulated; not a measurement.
{"formula": "La3Si2", "space_group": "P4/mbm", "property": "relaxed structure and ground state", "method": {"name": "vdW-DF3-opt2", "program": "VASP 6.6.1", "in_general": "The crystal is relaxed with density functional theory in VASP, a plane-wave PAW code, using vdW-DF3-opt2, a nonlocal van der Waals functional, with spin. DFT starts from a learned potential's guess (PET-MAD or PET-OMat) where that lies near the starting structure, and from the starting structure too where the guess goes far. A few collinear magnetic orders are tried wherever a moment survives, and the relaxation keeps the starting symmetry unless such an order lowers it. All this is at 0 K, for perfectly ordered crystals, without zero-point energy, spin–orbit coupling or a Hubbard U. VASP gives the energies, forces and stresses, and our own optimiser moves the atoms and the cell, with the stress corrected for the finite cutoff."}, "values": {"volume_Å3_per_atom": 27.25, "density_g_per_cm3": 5.76, "formation_energy_eV_per_atom": -0.648, "band_gap_eV": 0.0, "magnetic_order": "none"}, "structure": {"cell": {"a": 7.874, "c": 4.396}, "sites": [["La", "2a", 0, 0, 0], ["La", "4h", 0.1769, 0.6769, 0.5], ["Si", "4g", 0.3902, 0.8902, 0]], "relaxed_in": "vdW-DF3-opt2", "starting_structure": "a calculated one from the Materials Project", "before_relaxation": {"space_group": "P4/mbm", "cell": {"a": 7.956, "c": 4.459}, "sites": [["La", "2a", 0, 0, 0], ["La", "4h", 0.1759, 0.6759, 0.5], ["Si", "4g", 0.391, 0.891, 0]]}}, "notes_on_the_results": {"notes": ["Relaxed La₃Si₂: space group P4/mbm, 10 atoms in the primitive cell, 27.25 Å³ per atom, 5.76 g/cm³", "Neighbours: La1 has 4 Si at 3.19 Å and 8 La at 3.64 Å. La2 has 6 Si (4 at 3.19 and 2 at 3.24 Å) and 5 La (4 at 3.64 and 1 at 3.94 Å). Si has 1 Si at 2.45 Å and 8 La (6 at 3.19 and 2 at 3.24 Å).", "Formation energy: −0.648 eV per atom, from double hcp La (space group P6_3/mmc) and Si (space group Fd-3m).", "Magnetism: no moments. No lower state came from starting with parallel or opposed spins.", "Band gap (vdW-DF3-opt2): none, so it is a metal. The density of states at the Fermi level, averaged over about 0.1 eV, is 1.28 per eV per atom."]}, "run_times": {"this_calculation": ["VASP, vdW-DF3-opt2 single point, 8 runs (10 atoms): from 43 s (16 k-points, spin-polarised, light settings) to 2.4 min (80 k-points, spin-polarised, light settings) on 16 vCPUs, summing to 12 min.", "VASP, vdW-DF3-opt2 single point, 3 runs (20 atoms, 54 k-points, spin-polarised, light settings): 3.4 to 20 min each on 32 vCPUs (AMD EPYC), summing to 28 min.", "The learned potential PET-OMat, finite-difference Hessian to precondition DFT's relaxation (10 atoms): 10 s on 4 vCPUs (AMD EPYC).", "VASP, vdW-DF3-opt2 relaxation (10 atoms, 72 k-points, 4 steps): 4.5 min on 16 vCPUs (Intel Xeon).", "VASP, vdW-DF3-opt2 single point with band energies (10 atoms, 160 k-points, bands at 54 k-points): 4.4 min on 16 vCPUs (Intel Xeon).", "Together these used 20 vCPU-hours."]}}